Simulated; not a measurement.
{"material": "amorphous SiO₂/largely crystalline HfO₂ with an oxide layer of 75% La and 25% Li", "family": "dipole layers between amorphous silica and largely crystalline hafnia", "design": {"dopant": "La", "codopant": "Li", "share": 25}, "added_cations_1e14_per_cm2": {"La": 5.44, "Li": 1.81}, "method": "Learned potentials made this structure. NEP89 quenched the two films, and PET-MAD relaxed them, and then, with every mass set to 25 u, melted the middle of the stack at 5000 K, held it at 3200 K for 4.5 ps, cooled it to 1400 K in 9 ps and then to 100 K, and relaxed it. r²SCAN at 500 eV (PAW, Γ point, dipole correction) then relaxed it for up to 12 steps, towards 0.12 eV/Å. Atoms tagged 0 stayed where the potentials put them, and those tagged 2 moved as one body. The undoped stacks' and crystalline oxides' values were calculated beforehand in the DFT code, with the same PAW files. A threshold shift is the vacuum step of a blank, which is the same stack with a layer of HfO₂, less this stack's.", "check_against_measurements": "This method missed its check: for six elements, differences between mean shifts were 0.32 V off, where 0.25 was allowed and predicting no change gives 0.44. That supports a large change's direction, and not its size. The other quantities are unchecked. No measured shift was compared for Li.", "limits": "There is no silicon channel, gate metal or fixed charge, and the layer was put at the interface by hand. The potentials have no explicit long-range electrostatics. PET-MAD's energies favour large dipoles more than r²SCAN's do, so it probably exaggerates differences between layers. The slab's free faces can set its gap. The melt's height is fixed by an assumed volume for each oxide, which the added thickness mostly repeats.", "note": "This is one small glass. Its step scatters from glass to glass by 0.6 to 1.2 V, depending on the layer, so only the mean of many is a prediction. A state's shares are as the DFT code divides it among the atoms, and another division would give other shares.", "zero_of_the_shifts": "The blank only adds HfO₂ to HfO₂, which should shift nothing, yet its vacuum step lies 0.26 ± 0.05 V from that of the stack with no layer, for an unknown cause. So the zero of these shifts is unsure by about that much, and those from the blank were mostly more negative than the measured ones.", "threshold_shift_of_all_cells_V": {"mean": -0.738, "standard_error": 0.068, "cells": 127, "mean_from_the_stack_with_no_layer": -0.471}, "r2SCAN": {"vacuum_step_hafnia_less_silica_eV": -1.248, "slab_gap_eV": 4.0, "highest_filled_state_shares": {"O": 0.95, "Si": 0.01, "Hf": 0.03, "Li": 0.0, "La": 0.01}, "lowest_empty_state_shares": {"O": 0.4, "Si": 0.0, "Hf": 0.59, "Li": 0.0, "La": 0.0}, "threshold_shift_V": -0.432, "largest_force_left_eV_per_angstrom": 0.074, "dopants": {"La": {"effective_coordination_number": 5.16, "oxygen_bond_angstrom": 2.414, "share_of_its_oxygens_on_Si": 0.6, "share_of_its_oxygens_on_Hf": 0.44}, "Li": {"effective_coordination_number": 3.56, "oxygen_bond_angstrom": 1.921, "share_of_its_oxygens_on_Si": 0.0, "share_of_its_oxygens_on_Hf": 1.0}}, "Si_O_Si_bridges": 42, "oxygens_on_one_Si": 12, "O_O_bonds": 0}, "structure_from_the_learned_potentials": {"cell_angstrom": [10.5, 10.5, 29.0], "elements": "O O Si O O Si O Si Si O O O Si O O O O O O O O O O Si O O O O O Si Si O Si Si O O O O Si O O O O Si Si O Si Si Si O O Si Si O Si O O O Si O O O Si O Si O O Si O O O Si O O Hf O O O Hf O Hf O O O O O O Hf O O Hf O O O O O Hf O Hf O Hf O Hf O Hf Hf O Hf Hf Hf O Hf O O Hf O O Hf O Hf O Hf O O O O O O O O Hf Hf O Hf O O O O Hf O Hf O O O O O Li O O O La O La La O O La O La Li La O", "tags": "101110010000011110111100011001100101111000100010100000101101001000011010121221211211122112111121122211222212222121212122112212211112111222211212111111111111111111", "positions_angstrom": [[6.558, 6.889, 11.039], [4.267, 9.809, 8.713], [2.679, 0.648, 12.049], [1.441, 1.465, 12.689], [2.738, 8.158, 19.751], [1.011, 0.326, 6.666], [6.202, 9.382, 6.792], [8.956, 9.35, 12.572], [4.406, 6.244, 7.134], [1.91, 1.123, 5.564], [3.037, 5.492, 7.525], [6.726, 3.792, 5.105], [10.164, 8.204, 6.553], [0.998, 6.406, 10.043], [0.079, 9.196, 12.27], [2.657, 9.73, 12.882], [8.616, 3.145, 11.581], [7.624, 4.59, 7.523], [2.513, 8.421, 9.871], [4.035, 7.353, 15.33], [2.048, 4.19, 11.937], [2.469, 0.435, 10.443], [8.337, 10.475, 7.783], [10.288, 6.881, 9.094], [7.386, 8.302, 8.831], [2.03, 3.973, 9.304], [8.155, 8.984, 11.227], [5.408, 3.419, 7.386], [9.9, 5.67, 8.088], [2.307, 7.082, 10.716], [8.58, 6.772, 14.464], [10.489, 1.35, 7.371], [3.357, 1.663, 6.091], [2.924, 4.308, 10.627], [8.288, 2.269, 6.451], [1.19, 8.487, 14.642], [4.27, 3.408, 10.648], [4.916, 1.065, 15.768], [7.697, 7.736, 10.323], [9.252, 4.658, 5.601], [2.946, 2.609, 7.372], [0.332, 9.541, 5.94], [1.975, 7.339, 12.282], [2.288, 4.052, 7.7], [7.985, 3.82, 6.133], [8.599, 2.178, 9.087], [7.681, 2.702, 10.362], [4.647, 9.438, 7.172], [2.74, 9.898, 9.237], [0.233, 6.815, 5.918], [1.908, 10.267, 7.89], [6.268, 4.406, 8.376], [8.918, 1.454, 7.689], [4.84, 5.424, 5.768], [0.922, 1.703, 14.248], [10.433, 8.205, 8.167], [3.454, 5.924, 10.628], [6.785, 4.002, 9.835], [7.622, 9.087, 7.446], [9.082, 6.849, 10.182], [4.16, 0.255, 6.319], [5.475, 5.844, 8.343], [1.382, 8.662, 13.075], [4.175, 7.852, 6.925], [10.364, 5.351, 6.556], [8.543, 8.26, 6.393], [1.026, 4.237, 6.699], [5.161, 2.457, 11.68], [5.723, 3.408, 12.847], [4.233, 2.712, 5.175], [6.417, 1.764, 10.868], [5.255, 3.833, 5.79], [5.278, 4.067, 16.0], [6.749, 0.816, 23.835], [9.741, 2.414, 19.571], [6.752, 4.316, 23.845], [1.498, 0.814, 23.836], [0.258, 6.129, 18.017], [2.793, 9.557, 23.466], [3.578, 2.419, 18.058], [9.688, 6.105, 19.592], [9.519, 2.564, 22.076], [1.456, 9.141, 17.481], [4.441, 9.71, 17.608], [5.182, 4.753, 20.218], [9.19, 7.816, 23.888], [6.797, 6.063, 21.883], [3.717, 2.693, 16.147], [7.997, 4.871, 18.939], [6.794, 9.566, 21.878], [3.274, 5.928, 20.107], [5.01, 0.986, 20.266], [9.778, 5.817, 13.887], [5.966, 5.958, 17.644], [6.798, 2.573, 21.881], [2.623, 4.121, 20.088], [6.966, 4.13, 17.209], [1.546, 6.06, 21.883], [2.796, 2.56, 23.469], [6.75, 7.817, 23.837], [4.345, 9.496, 19.55], [6.516, 9.71, 18.879], [8.045, 9.563, 23.462], [4.266, 9.559, 22.076], [0.132, 0.814, 22.362], [8.046, 2.562, 23.466], [7.732, 0.209, 16.129], [8.046, 6.063, 23.468], [2.794, 6.058, 23.471], [0.131, 7.813, 22.362], [3.939, 7.81, 23.893], [6.173, 0.504, 17.237], [3.944, 4.308, 23.895], [7.128, 6.182, 14.071], [5.38, 7.81, 22.366], [5.192, 7.643, 20.247], [4.268, 6.061, 22.083], [8.151, 9.651, 19.918], [1.497, 7.81, 23.838], [0.134, 4.314, 22.366], [10.265, 4.284, 20.309], [4.177, 5.81, 16.473], [9.19, 0.811, 23.887], [9.517, 9.564, 22.07], [8.459, 0.303, 12.943], [3.938, 0.805, 23.889], [1.548, 2.57, 21.882], [8.295, 3.843, 15.868], [8.181, 1.175, 19.884], [0.314, 0.87, 20.244], [6.505, 6.197, 19.574], [5.385, 4.313, 22.37], [8.076, 7.46, 19.802], [3.284, 2.208, 19.966], [3.271, 6.174, 18.163], [4.27, 2.563, 22.082], [1.544, 9.561, 21.879], [9.194, 4.311, 23.889], [5.38, 0.811, 22.363], [0.171, 7.783, 20.306], [1.093, 9.492, 19.462], [1.501, 4.313, 23.844], [2.688, 4.482, 15.965], [9.518, 6.063, 22.079], [10.189, 2.805, 17.771], [8.698, 8.311, 13.817], [1.765, 7.271, 17.954], [10.37, 0.648, 14.868], [6.523, 2.35, 17.95], [9.615, 9.576, 18.624], [5.572, 5.717, 12.631], [4.139, 1.313, 12.25], [0.057, 4.606, 16.226], [3.138, 9.5, 15.719], [2.696, 0.297, 19.641], [2.259, 1.651, 15.184], [9.779, 9.228, 16.231], [8.932, 6.997, 16.022], [8.22, 1.892, 14.378], [6.59, 2.12, 19.924], [10.342, 4.552, 12.134], [0.072, 3.097, 14.158]]}, "structure_after_r2SCAN": {"cell_angstrom": [10.5, 10.5, 29.0], "elements": "O O Si O O Si O Si Si O O O Si O O O O O O O O O O Si O O O O O Si Si O Si Si O O O O Si O O O O Si Si O Si Si Si O O Si Si O Si O O O Si O O O Si O Si O O Si O O O Si O O Hf O O O Hf O Hf O O O O O O Hf O O Hf O O O O O Hf O Hf O Hf O Hf O Hf Hf O Hf Hf Hf O Hf O O Hf O O Hf O Hf O Hf O O O O O O O O Hf Hf O Hf O O O O Hf O Hf O O O O O Li O O O La O La La O O La O La Li La O", "tags": "101110010000011110111100011001100101111000100010100000101101001000011010121221211211122112111121122211222212222121212122112212211112111222211212111111111111111111", "positions_angstrom": [[6.571, 6.882, 10.99], [4.267, 9.809, 8.713], [2.677, 0.8, 11.929], [1.466, 1.679, 12.504], [2.866, 8.874, 19.404], [1.011, 0.326, 6.666], [6.202, 9.382, 6.792], [9.01, 9.604, 12.406], [4.406, 6.244, 7.134], [1.91, 1.123, 5.564], [3.037, 5.492, 7.525], [6.726, 3.792, 5.105], [10.164, 8.204, 6.553], [1.027, 6.438, 10.017], [0.102, 9.252, 12.095], [2.628, 9.878, 12.738], [8.62, 3.284, 11.539], [7.624, 4.59, 7.523], [2.476, 8.503, 9.886], [4.104, 7.969, 14.984], [2.075, 4.368, 11.922], [2.5, 0.579, 10.333], [8.337, 10.475, 7.783], [10.288, 6.881, 9.094], [7.386, 8.302, 8.831], [2.054, 3.992, 9.31], [8.12, 9.049, 11.185], [5.408, 3.419, 7.386], [9.9, 5.67, 8.088], [2.325, 7.146, 10.7], [8.561, 7.149, 14.253], [10.489, 1.35, 7.371], [3.357, 1.663, 6.091], [2.952, 4.401, 10.615], [8.288, 2.269, 6.451], [1.186, 8.705, 14.544], [4.302, 3.509, 10.663], [5.052, 1.727, 15.41], [7.702, 7.764, 10.324], [9.252, 4.658, 5.601], [2.946, 2.609, 7.372], [0.332, 9.541, 5.94], [1.998, 7.422, 12.257], [2.288, 4.052, 7.7], [7.985, 3.82, 6.133], [8.599, 2.178, 9.087], [7.698, 2.735, 10.353], [4.647, 9.438, 7.172], [2.748, 9.948, 9.223], [0.233, 6.815, 5.918], [1.908, 10.267, 7.89], [6.268, 4.406, 8.376], [8.918, 1.454, 7.689], [4.84, 5.424, 5.768], [0.988, 2.087, 14.037], [10.433, 8.205, 8.167], [3.489, 6.014, 10.557], [6.791, 4.015, 9.821], [7.622, 9.087, 7.446], [9.102, 6.873, 10.197], [4.16, 0.255, 6.319], [5.475, 5.844, 8.343], [1.384, 8.782, 12.972], [4.175, 7.852, 6.925], [10.364, 5.351, 6.556], [8.543, 8.26, 6.393], [1.026, 4.237, 6.699], [5.198, 2.53, 11.663], [5.807, 3.457, 12.825], [4.233, 2.712, 5.175], [6.434, 1.8, 10.856], [5.255, 3.833, 5.79], [5.363, 4.734, 15.545], [6.894, 1.552, 23.442], [9.838, 3.145, 19.207], [6.898, 5.051, 23.452], [1.643, 1.55, 23.443], [0.386, 6.869, 17.631], [2.939, 10.292, 23.074], [3.714, 3.146, 17.669], [9.803, 6.822, 19.187], [9.664, 3.3, 21.683], [1.57, 9.807, 17.146], [4.548, 10.38, 17.25], [5.337, 5.465, 19.841], [9.336, 8.552, 23.495], [6.942, 6.798, 21.49], [3.827, 3.317, 15.747], [8.126, 5.561, 18.493], [6.939, 10.302, 21.485], [3.403, 6.673, 19.738], [5.146, 1.727, 19.876], [9.732, 6.272, 13.521], [6.041, 6.621, 17.233], [6.944, 3.308, 21.488], [2.778, 4.856, 19.72], [7.098, 4.811, 16.726], [1.691, 6.796, 21.49], [2.941, 3.296, 23.076], [6.895, 8.553, 23.444], [4.47, 10.208, 19.192], [6.62, 10.419, 18.558], [8.191, 10.298, 23.069], [4.411, 10.294, 21.683], [0.277, 1.55, 21.969], [8.192, 3.298, 23.073], [7.796, 0.704, 15.816], [8.192, 6.799, 23.076], [2.94, 6.794, 23.078], [0.276, 8.549, 21.97], [4.085, 8.546, 23.501], [6.274, 1.168, 16.894], [4.089, 5.044, 23.502], [7.085, 6.588, 13.941], [5.525, 8.546, 21.973], [5.317, 8.335, 19.847], [4.414, 6.796, 21.69], [8.263, 10.362, 19.577], [1.643, 8.546, 23.446], [0.28, 5.049, 21.973], [10.389, 5.015, 19.922], [4.242, 6.44, 16.118], [9.336, 1.546, 23.494], [9.663, 10.3, 21.677], [8.68, 0.63, 12.599], [4.084, 1.541, 23.496], [1.694, 3.306, 21.489], [8.399, 4.32, 15.429], [8.295, 1.878, 19.532], [0.445, 1.623, 19.863], [6.628, 6.882, 19.124], [5.53, 5.048, 21.977], [8.186, 8.166, 19.37], [3.416, 2.939, 19.577], [3.353, 6.867, 17.793], [4.416, 3.298, 21.689], [1.69, 10.297, 21.487], [9.339, 5.047, 23.496], [5.525, 1.546, 21.971], [0.292, 8.497, 19.921], [1.221, 10.218, 19.095], [1.647, 5.048, 23.451], [2.77, 5.098, 15.55], [9.664, 6.799, 21.686], [10.35, 3.504, 17.426], [8.67, 8.74, 13.766], [1.879, 7.965, 17.591], [10.504, 1.002, 14.695], [6.666, 3.052, 17.519], [9.737, 10.291, 18.294], [5.545, 5.814, 12.634], [4.158, 1.396, 12.205], [0.177, 5.221, 15.875], [3.197, 10.086, 15.406], [2.829, 1.019, 19.257], [2.355, 2.175, 14.918], [9.829, 9.627, 16.006], [8.952, 7.23, 15.813], [8.272, 2.273, 14.049], [6.713, 2.858, 19.508], [10.336, 4.816, 11.924], [0.119, 3.459, 13.903]]}, "run_times": ["melt and quench of 2 cells with the learned potential PET-MAD, 64 runs (162 atoms): 2,010 to 5,324 s each on 4 vCPUs (AMD EPYC, Intel Xeon).", "r²SCAN relaxation, 127 runs (162 atoms): 122 to 1,111 s each on 16 vCPUs (AMD EPYC, Intel Xeon).", "HSE06 single point, 4 runs (162 atoms): 418 to 564 s each on 16 vCPUs (AMD EPYC)."]}